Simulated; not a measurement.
{"reaction": "[Hf(OH)₂(H₂O)₆]²⁺ + C₁₀H₁₆N₂O₈ ⇌ [Hf(C₁₀H₁₄N₂O₈)(H₂O)₂]²⁺ + 6 H₂O", "what": "Exchange of hydroxide, oxide or water for C₁₀H₁₆N₂O₈, to give Hf(IV) with 1 × ethylenediaminetetraacetate, at a net charge of +2", "ligand": {"name": "ethylenediaminetetraacetate", "as_a_neutral_molecule": "C₁₀H₁₆N₂O₈", "SMILES_without_its_movable_protons,_and_with_its_donors_numbered": "[O-:3]C(=[O:7])C[N:1](CC([O-:4])=[O:8])CC[N:2](CC([O-:5])=[O:9])CC([O-:6])=[O:10]"}, "about": "An equilibrium in water at 25 °C and infinite dilution, of the sort that decides what wet etches, cleans and polishes dissolve and keep in solution. A complex here has one central atom, and is given in its lowest form found, with whatever number of bound waters that has. Ions and ligands are crossed to fill series, so many of these species would really precipitate, polymerise or react further, or form too slowly to be seen, and none of that is considered.", "series": ["Exchange of hydroxide, oxide or water for C₁₀H₁₆N₂O₈, to give M(IV) with 1 × ethylenediaminetetraacetate, at a net charge of +2", "Exchange of hydroxide, oxide or water for L, with a charge of 0, to give Hf(IV) with 1 × L, at a net charge of +2", "Exchange of hydroxide, oxide or water for C₁₀H₁₆N₂O₈, to give Hf(IV) with n × ethylenediaminetetraacetate, at a net charge of +2", "Exchange of hydroxide, oxide or water for C₁₀H₁₆N₂O₈, to give Hf(IV) with 1 × ethylenediaminetetraacetate, at a net charge of q"], "method": {"solvent": "There are two models of the water, both inside a continuum. The fuller one gives each solute 12 explicit outer waters, beyond any that are bound to its centre. The other has no outer waters. The continuum has no hydrogen bonds, and hydrates small or highly charged ions too weakly, so without outer waters a reaction that neutralises charge is often too favourable by many powers of ten.", "structures": "The learned potential OrbMol-v2, with a cheap continuum and corrections from DFT, searched the number of bound waters, the donors, the protons' places, the shape and the conformation. The lowest forms were then relaxed in B3LYP-D4 by PySCF, in C-PCM water with SMD's radii, with def2-SVP on H to F, def2-TZVP on heavier atoms (less the main groups' f functions), and diffuse functions on N, chalcogens and halogens. They were ranked by their free energy in ωB97M-V, the main method, less 8 kJ/mol for each bound water, which is our estimate of its gain from outer waters. The lowest was given outer waters, as were any close second and any likely form with one or two more bound waters, which may last only among outer ones. The lowest of those was then taken, by that method and the potential's vibrations, or by DFT's own where those were in doubt. It's used in every method. The model with no outer waters uses the form from which that cluster was begun, which needn't be its own lowest. Except under its clusters, a species is described below as it is with no outer waters.", "outer_waters": "The learned potential searched about 250 arrangements of the outer waters on that form, and B3LYP-D4 relaxed the whole of the likeliest cluster in which the solute keeps its protons and ligands. Its vibrations are from one-sided differences of DFT's forces, less the potential's estimate of their anharmonic error. A solute X has the chemical potential of X(H₂O)₁₂, less that of (H₂O)₁₂ at a twelfth of the liquid's concentration. One minimum so stands for the liquid's many arrangements. Bound waters may come off as it relaxes, which leaves more than 12 outer ones, and those further ones are subtracted at water's own chemical potential. The solute's conformation isn't searched again among the waters, so it may keep an inner hydrogen bond that they would really open. A free ligand, or an ion with only water's ligands, usually has the mean of two or three independent searches. Any CCSD(T) value with outer waters is ωB97M-V's, plus what CCSD(T) changes in the reaction without them, in which each proton is for this counted as H₃O⁺ less H₂O. There is none if a species has another form among the waters.", "free_energies": "All methods share the terms for nuclear motion: a rigid rotor with B3LYP-D4's unscaled harmonic vibrations, from differences of its forces, with Grimme's free-rotor entropy for modes under about 100 cm⁻¹. Small imaginary wavenumbers, which waters' nearly free turns often give, count as real. The terms include the spin's multiplicity and the symmetry number, which for a complex and its clusters is that of its donors on the nearest ideal polyhedron, halved if it's chiral and its ligand isn't. A linear complex has the whole molecule's, if that is larger. Other forms, conformers and orbital degeneracy aren't counted. Solutes are at 1 mol/L, and water is the pure liquid.", "stand_ins": "So it searched again, with a closed-shell element standing in for the centre, for the outer waters of [Hf(OH)₂(H₂O)₆]²⁺, and for the outer waters of [Hf(C₁₀H₁₄N₂O₈)(H₂O)₂]²⁺. DFT relaxed both results with the real element, and the second was taken if it was clearly lower or a new form.", "open_forms": "Where one of the free ligand's lowest forms was closed by a hydrogen bond from an acidic OH, its open conformers were searched too, and the lowest was also given outer waters, unless it lay far higher.", "energies": "Final energies are single points by PySCF, in the def2-TZVPD basis with density fitting, in SMD's continuum of water at 25 °C, with SMD18's radii for Br and I and at least 2 Å for each metal. Elements past Kr have def2's scalar-relativistic core potentials, and there is no other relativity, no spin–orbit coupling and no counterpoise correction. The second continuum is C-PCM, with 1.2 times the van der Waals radii (1.32 Å for H, and at least 2.4 Å for metals) and no surface tensions. The values in a vacuum are on the same structures. There most ions with two or more negative charges don't bind their last electrons, which only the basis holds in.", "water": "With outer waters, a water molecule's chemical potential is the step from (H₂O)₁₂ to (H₂O)₁₃, by the means of about 16 searches of each. Without them, it's that of one molecule in the continuum, at 55.34 mol/L.", "properties": "Charges, spins and Wiberg's bond orders are of ωB97M-V's orbitals in SMD, in intrinsic atomic orbitals that are built on the free atoms' Hartree–Fock orbitals. The frontier levels are that calculation's too, where the lowest empty one is often a diffuse state, and the dipole is about the centre of mass.", "tests": "Of 464 species that were searched again with twice the starts, 13 came out over 14 kJ/mol lower with outer waters, which is 2.5 powers of ten in a constant, and 13 as much higher. The largest fall was 25 kJ/mol. Of 925 searches of outer waters on ions that had several, 1 ended over 25 kJ/mol above their middle one, or the lower of two. Such a stray is left out, but wouldn't be noticed in a complex with a ligand, which nearly always has only one. In 189 reactions with no outer waters, ωB97M-V/def2-QZVPPD was 2.9 kJ/mol from the main method on average (4.2% of their free energies' mean size). In 189 reactions with no outer waters, ωB97M-V by Psi4 was 0.9 kJ/mol from the main method on average (1.3% of their free energies' mean size).", "runs": "The runs below include those on rival forms, whose warnings needn't apply to the forms that are used."}, "results": [{"model": "with 12 outer waters", "equation": "[Hf(OH)₂(H₂O)₆]²⁺ + C₁₀H₁₆N₂O₈ ⇌ [Hf(C₁₀H₁₄N₂O₈)(H₂O)₂]²⁺ + 6 H₂O", "known_error": "We found too few measured constants of this sort to check it. As a rough guide, this is the check of our binding constants. Against 553 binding constants that were measured, or follow from measured constants, ωB97M-V's values with 12 outer waters were 2.5 powers of ten off on average (50% of their mean size), with a mean error of +1.8.", "scatter": "Independent searches of one solute's outer waters scatter by about 6 kJ/mol, which here is a standard deviation of about 1.4 in the value.", "log₁₀ K of exchange": {"ωB97M-V": 15.6, "PBE0-D3(BJ)": 20.0, "r²SCAN-D4": 14.4}, "agreement": "The 3 methods agree in sign, and span 5.6, or 36% of ωB97M-V's value. They share the structures and the model of the water, whose errors aren't in that spread."}, {"model": "with no outer waters", "equation": "[Hf(OH)₂(H₂O)₆]²⁺ + C₁₀H₁₆N₂O₈ ⇌ [Hf(C₁₀H₁₄N₂O₈)(H₂O)₂]²⁺ + 6 H₂O", "known_error": "We found too few measured constants of this sort to check it. As a rough guide, this is the check of our binding constants. Against 553 binding constants that were measured, or follow from measured constants, ωB97M-V's values with no outer waters were 9.3 powers of ten off on average (185% of their mean size), with a mean error of +9.3.", "log₁₀ K of exchange": {"ωB97M-V": 22.3, "PBE0-D3(BJ)": 22.9, "r²SCAN-D4": 17.5, "LC-ωPBE-D3(BJ)": 25.6}, "agreement": "The 4 methods agree in sign, and span 8.1, or 36% of ωB97M-V's value. They share the structures and the model of the water, whose errors aren't in that spread.", "in_another_continuum": {"ωB97M-V in C-PCM": 25.1}}], "free_energy's_parts_kJ_per_mol": {"ωB97M-V energy in a vacuum": -161.4, "ωB97M-V SMD solvation": 164.4, "B3LYP-D4 nuclear motion, with spin and symmetry": -130.2, "total with no outer waters": -127.1, "ωB97M-V change to the model with outer waters": 37.9, "total with 12 outer waters": -89.2}, "species": [{"species": "[Hf(OH)₂(H₂O)₆]²⁺", "spin": "singlet", "coordination_number": 8, "shape": "dodecahedral", "bonds_to_the_centre": [{"donor": "OH", "B3LYP-D4_lengths_Å": [2.014, 2.015], "ωB97M-V_bond_orders": [0.83, 0.83]}, {"donor": "H₂O", "B3LYP-D4_lengths_Å": [2.299, 2.301, 2.313, 2.314, 2.368, 2.37], "ωB97M-V_bond_orders": [0.34, 0.34, 0.34, 0.34, 0.3, 0.3]}], "ωB97M-V_charges_e": {"Hf": 1.75, "H₂O, on average": 0.2, "OH, on average": -0.47}, "most_positive_proton": {"on": "O", "ωB97M-V_charge_e": 0.444, "B3LYP-D4_bond_length_Å": 0.971}, "ωB97M-V_levels_eV": {"highest filled": -10.858, "lowest empty": 0.367}, "ωB97M-V_dipole_D": 13.22, "ωB97M-V_SMD_solvation_energy_kJ_per_mol": -984.5, "B3LYP-D4_zero_point_energy_kJ_per_mol": 460.3, "symmetry_number": 1.0, "searched": {"relaxations by the learned potential": 264, "constitutions ranked by DFT": 10, "forms that DFT began to relax": 6}, "other_forms": [{"form": "[Hf(OH)₂(H₂O)₅]²⁺", "spin": "singlet", "shape": "pentagonal bipyramidal", "donors": {"H₂O": 5, "OH": 2}, "free_energy_above_it_with_no_outer_waters_kJ_per_mol": {"ωB97M-V": -10.1, "PBE0-D3(BJ)": -17.0, "r²SCAN-D4": -9.5, "LC-ωPBE-D3(BJ)": -16.7}}, {"form": "[Hf(OH)₂(H₂O)₄]²⁺", "spin": "singlet", "shape": "octahedral", "donors": {"OH": 2, "H₂O": 4}, "free_energy_above_it_with_no_outer_waters_kJ_per_mol": {"ωB97M-V": -8.2, "PBE0-D3(BJ)": -18.9, "r²SCAN-D4": -3.6, "LC-ωPBE-D3(BJ)": -21.2}}], "forms_compared_with_outer_waters": {"about": "Each is from its own search, and as DFT left it. Their free energies are by ωB97M-V and the learned potential's vibrations, and are unsure by about 10 kJ/mol. ", "forms": [{"form": "[Hf(OH)₂(H₂O)₆]²⁺", "spin": "singlet", "shape": "dodecahedral", "donors": {"H₂O": 6, "OH": 2}, "free_energy_kJ_per_mol": 0}, {"form": "[Hf(OH)₂(H₂O)₅]²⁺", "spin": "singlet", "shape": "capped trigonal prismatic", "donors": {"H₂O": 5, "OH": 2}, "free_energy_kJ_per_mol": 2}]}, "its_clusters_with_outer_waters": [{"hydrogen_bonds_given_to_the_outer_waters": 8, "hydrogen_bonds_taken_from_them": 2, "ωB97M-V_charge_on_them_e": 0.48, "B3LYP-D4_bonds_to_the_centre_Å": {"OH": [2.056, 2.064], "H₂O": [2.227, 2.276, 2.305, 2.316, 2.347, 2.364]}, "ωB97M-V_chemical_potential_less_that_with_no_outer_waters_kJ_per_mol": -42.9}, {"hydrogen_bonds_given_to_the_outer_waters": 10, "hydrogen_bonds_taken_from_them": 3, "ωB97M-V_charge_on_them_e": 0.54, "B3LYP-D4_bonds_to_the_centre_Å": {"OH": [2.065, 2.069], "H₂O": [2.242, 2.246, 2.3, 2.319, 2.34, 2.371]}, "ωB97M-V_chemical_potential_less_that_with_no_outer_waters_kJ_per_mol": -46.0}]}, {"species": "C₁₀H₁₆N₂O₈", "spin": "singlet", "the_ligands'_movable_protons_are_on": {"carboxyl O": 2, "amine N": 2}, "most_positive_proton": {"on": "O", "ωB97M-V_charge_e": 0.439, "B3LYP-D4_bond_length_Å": 0.977}, "ωB97M-V_most_negative_donor's_charge_e": -0.73, "ωB97M-V_levels_eV": {"highest filled": -10.02, "lowest empty": 0.811}, "ωB97M-V_dipole_D": 15.64, "ωB97M-V_SMD_solvation_energy_kJ_per_mol": -289.6, "B3LYP-D4_zero_point_energy_kJ_per_mol": 751.2, "symmetry_number": 1, "searched": {"relaxations by the learned potential": 1056, "constitutions ranked by DFT": 9, "forms that DFT began to relax": 18}, "other_forms": [{"form": "C₁₀H₁₆N₂O₈", "spin": "singlet", "the_ligands'_movable_protons_are_on": {"carboxyl O": 2, "amine N": 2}, "conformation": "closed by a hydrogen bond from an acidic OH to another of its oxygens", "free_energy_above_it_with_no_outer_waters_kJ_per_mol": {"ωB97M-V": 3.5, "PBE0-D3(BJ)": -7.3, "r²SCAN-D4": -4.8, "LC-ωPBE-D3(BJ)": -1.3}}], "forms_compared_with_outer_waters": {"about": "Each is from its own search, and as DFT left it. Their free energies are by ωB97M-V and the learned potential's vibrations, and are unsure by about 10 kJ/mol. ", "forms": [{"form": "C₁₀H₁₆N₂O₈", "spin": "singlet", "the_ligands'_movable_protons_are_on": {"carboxyl O": 2, "amine N": 2}, "free_energy_kJ_per_mol": 0}, {"form": "C₁₀H₁₆N₂O₈", "spin": "singlet", "the_ligands'_movable_protons_are_on": {"carboxyl O": 2, "amine N": 2}, "conformation": "closed by a hydrogen bond from an acidic OH to another of its oxygens", "free_energy_kJ_per_mol": 19}]}, "its_clusters_with_outer_waters": [{"hydrogen_bonds_given_to_the_outer_waters": 2, "hydrogen_bonds_taken_from_them": 9, "ωB97M-V_charge_on_them_e": -0.26, "ωB97M-V_chemical_potential_less_that_with_no_outer_waters_kJ_per_mol": -24.2}, {"hydrogen_bonds_given_to_the_outer_waters": 2, "hydrogen_bonds_taken_from_them": 7, "ωB97M-V_charge_on_them_e": -0.16, "ωB97M-V_chemical_potential_less_that_with_no_outer_waters_kJ_per_mol": -21.1}, {"hydrogen_bonds_given_to_the_outer_waters": 2, "hydrogen_bonds_taken_from_them": 6, "ωB97M-V_charge_on_them_e": -0.12, "ωB97M-V_chemical_potential_less_that_with_no_outer_waters_kJ_per_mol": -29.5}]}, {"species": "[Hf(C₁₀H₁₄N₂O₈)(H₂O)₂]²⁺", "spin": "singlet", "coordination_number": 8, "shape": "square antiprismatic", "bonds_to_the_centre": [{"donor": "carboxyl O of C₁₀H₁₄N₂O₈", "B3LYP-D4_lengths_Å": [2.077, 2.087, 2.214, 2.246], "ωB97M-V_bond_orders": [0.61, 0.61, 0.4, 0.38]}, {"donor": "amine N of C₁₀H₁₄N₂O₈", "B3LYP-D4_lengths_Å": [2.461, 2.494], "ωB97M-V_bond_orders": [0.34, 0.33]}, {"donor": "H₂O", "B3LYP-D4_lengths_Å": [2.25, 2.274], "ωB97M-V_bond_orders": [0.4, 0.37]}], "ωB97M-V_charges_e": {"Hf": 1.73, "C₁₀H₁₄N₂O₈": -0.2, "H₂O, on average": 0.24}, "the_ligands'_movable_protons_are_on": {"carboxyl O": 2}, "most_positive_proton": {"on": "O", "ωB97M-V_charge_e": 0.456, "B3LYP-D4_bond_length_Å": 0.98}, "ωB97M-V_levels_eV": {"highest filled": -10.712, "lowest empty": 0.429}, "ωB97M-V_dipole_D": 20.52, "ωB97M-V_SMD_solvation_energy_kJ_per_mol": -924.9, "B3LYP-D4_zero_point_energy_kJ_per_mol": 824.3, "symmetry_number": 1.0, "searched": {"relaxations by the learned potential": 396, "constitutions ranked by DFT": 32, "forms that DFT began to relax": 9}, "B3LYP-D4_harmonic_wavenumbers_cm⁻¹": "40 57 66 72 83 89 112 120 127 143 153 168 175 180 193 203 211 214 229 238 249 261 268 290 301 303 321 348 374 379 386 391 408 436 458 468 505 510 525 536 563 599 608 613 648 660 661 668 698 710 728 742 843 877 934 936 947 952 975 978 985 1004 1013 1041 1078 1106 1116 1121 1184 1210 1211 1235 1263 1276 1280 1304 1317 1321 1326 1340 1347 1361 1374 1384 1400 1411 1423 1436 1445 1475 1484 1512 1521 1564 1582 1663 1675 1707 1718 3066 3072 3074 3076 3079 3081 3125 3128 3135 3135 3141 3152 3651 3652 3732 3735 3809 3816", "B3LYP-D4_atoms_Å": "Hf 0.000 0.000 0.000; O -0.227 -0.540 2.168; C -0.708 0.225 3.018; O -0.714 -0.045 4.286; C -1.286 1.548 2.614; N -1.592 1.522 1.170; C -2.940 0.926 0.952; C -3.035 0.211 -0.383; O -1.884 -0.189 -0.854; O -4.106 -0.005 -0.930; C -1.526 2.900 0.594; C -1.340 2.867 -0.908; N -0.116 2.097 -1.283; C -0.139 1.711 -2.714; C 0.717 0.473 -2.938; O 1.146 0.173 -4.043; O 0.905 -0.250 -1.864; C 1.108 2.887 -1.001; C 1.623 2.579 0.369; O 1.270 1.543 0.954; O 2.466 3.419 0.877; H -0.505 2.296 2.822; H -2.160 1.803 3.233; H -3.728 1.687 1.047; H -3.127 0.156 1.716; H -2.447 3.450 0.836; H -0.704 3.438 1.083; H -1.266 3.897 -1.288; H -2.198 2.403 -1.406; H -1.166 1.437 -2.993; H 0.183 2.535 -3.367; H 1.918 2.599 -1.691; H 0.943 3.967 -1.126; O 1.975 -1.005 0.509; O -0.446 -2.204 -0.080; H -0.267 -0.896 4.476; H 2.797 3.120 1.749; H 2.336 -1.676 -0.096; H 2.140 -1.323 1.412; H -1.144 -2.507 -0.684; H 0.238 -2.894 -0.047", "its_clusters_with_outer_waters": [{"hydrogen_bonds_given_to_the_outer_waters": 6, "hydrogen_bonds_taken_from_them": 4, "ωB97M-V_charge_on_them_e": 0.58, "B3LYP-D4_bonds_to_the_centre_Å": {"carboxyl O of C₁₀H₁₄N₂O₈": [2.096, 2.105, 2.197, 2.198], "amine N of C₁₀H₁₄N₂O₈": [2.479, 2.499], "H₂O": [2.229, 2.231]}, "ωB97M-V_chemical_potential_less_that_with_no_outer_waters_kJ_per_mol": -85.7}], "the_first_cluster's_B3LYP-D4_atoms_Å": "Hf 0.000 0.000 0.000; O -0.419 -0.721 2.032; C -0.887 -0.023 2.956; O -0.917 -0.432 4.170; C -1.398 1.358 2.642; N -1.654 1.448 1.189; C -2.990 0.872 0.874; C -3.018 0.221 -0.495; O -1.852 -0.028 -1.000; O -4.075 -0.095 -1.037; C -1.553 2.854 0.700; C -1.304 2.920 -0.797; N -0.066 2.181 -1.177; C -0.021 1.871 -2.625; C 0.859 0.652 -2.862; O 1.336 0.391 -3.967; O 1.027 -0.106 -1.824; C 1.139 2.954 -0.794; C 1.571 2.596 0.597; O 1.201 1.496 1.072; O 2.326 3.410 1.222; H -0.598 2.057 2.927; H -2.284 1.597 3.249; H -3.782 1.631 0.961; H -3.223 0.070 1.591; H -2.480 3.400 0.934; H -0.749 3.354 1.252; H -1.220 3.976 -1.099; H -2.142 2.493 -1.359; H -1.031 1.601 -2.966; H 0.323 2.727 -3.223; H 1.986 2.684 -1.443; H 0.982 4.038 -0.892; O 1.849 -1.072 0.632; O -0.471 -2.148 -0.376; H -0.502 -1.394 4.236; H 2.632 3.058 2.204; H 2.609 -1.195 -0.007; H 1.858 -1.849 1.258; H -1.360 -2.356 -0.800; H 0.205 -2.702 -0.864; O 0.026 -2.780 4.171; H 0.199 -3.218 5.019; H 0.852 -2.869 3.623; O 3.071 2.627 3.440; H 2.968 1.631 3.446; H 2.489 2.963 4.140; O 4.465 1.373 -0.672; H 4.274 0.420 -0.812; H 4.298 1.520 0.270; O 1.225 -3.682 -1.739; H 1.763 -3.128 -2.354; H 0.695 -4.254 -2.315; O 1.270 -5.074 0.792; H 0.349 -4.876 1.070; H 1.355 -4.648 -0.085; O 3.875 -1.334 -1.051; H 3.543 -1.608 -1.943; H 4.561 -1.975 -0.809; O -2.821 -2.867 -1.396; H -3.233 -3.351 -0.637; H -3.370 -2.071 -1.515; O -1.148 -3.920 1.751; H -0.915 -3.617 2.650; H -0.897 -3.179 1.160; O 2.048 -3.058 2.397; H 1.880 -3.877 1.857; H 2.966 -3.112 2.703; O 2.696 -2.026 -3.411; H 3.182 -2.374 -4.174; H 2.233 -1.212 -3.721; O -3.730 -4.140 0.864; H -2.839 -4.141 1.294; H -3.965 -5.075 0.760; O 2.852 -0.021 3.255; H 2.519 -0.174 2.350; H 2.178 -0.415 3.831"}], "run_times": ["a search by a learned potential (OrbMol-v2, with a cheap continuum), with single points by B3LYP-D4 in C-PCM water in PySCF, 2 runs (3 to 23 atoms): 18 to 233 s each on 8 vCPUs (AMD EPYC).", "relaxation of the likeliest forms by B3LYP-D4 in C-PCM water, in PySCF (23 atoms): 755 s on 8 vCPUs (AMD EPYC).", "a search by a learned potential (OrbMol-v2, with a cheap continuum), with single points and forces by B3LYP-D4 in C-PCM water in PySCF (26 atoms): 287 s on 8 vCPUs (AMD EPYC).", "relaxation of the likeliest forms by B3LYP-D4 in C-PCM water, in PySCF (3 atoms): 17 s on 4 vCPUs (AMD EPYC).", "vibrations by B3LYP-D4 in C-PCM water, in PySCF (3 atoms): 5 s on 4 vCPUs (AMD EPYC).", "def2-TZVPD single points in PySCF, in four functionals in SMD water, and in ωB97M-V also in C-PCM and a vacuum, 5 runs (3 to 23 atoms): 11 to 633 s each on 4 vCPUs (AMD EPYC).", "vibrations by B3LYP-D4 in C-PCM water, in PySCF, 3 runs (17 to 23 atoms): 295 to 605 s each on 16 vCPUs (AMD EPYC, Intel Xeon).", "a search of outer waters by a learned potential (OrbMol-v2, with a cheap continuum), 11 runs (56 to 77 atoms): 940 to 2,385 s each on 32 vCPUs (AMD EPYC, Intel Xeon).", "relaxation with outer waters by B3LYP-D4 in C-PCM water, in PySCF, 8 runs (56 to 59 atoms): 794 to 1,274 s each on 16 vCPUs (AMD EPYC, Intel Xeon).", "a search of outer waters by a learned potential (OrbMol-v2, with a cheap continuum), with a closed-shell stand-in for the centre, 5 runs (56 to 77 atoms): 1,150 to 2,590 s each on 32 vCPUs (AMD EPYC, Intel Xeon).", "def2-TZVPD single points in PySCF, in three functionals in SMD water, 2 runs (56 atoms): 1,453 to 1,495 s each on 16 vCPUs (AMD EPYC, Intel Xeon).", "def2-TZVPD single points in PySCF, in three functionals in SMD water, 2 runs (59 atoms): 909 to 1,282 s each on 32 vCPUs (AMD EPYC, Intel Xeon).", "vibrations with outer waters by B3LYP-D4 in C-PCM water, in PySCF, 28 runs (59 to 77 atoms): 1,758 to 7,966 s each on 32 vCPUs (AMD EPYC, Intel Xeon).", "a search by a learned potential (OrbMol-v2, with a cheap continuum), with single points by B3LYP-D4 in C-PCM water in PySCF, 2 runs (36 atoms): 658 to 1,252 s each on 16 vCPUs (AMD EPYC, Intel Xeon).", "relaxation of the likeliest forms by B3LYP-D4 in C-PCM water, in PySCF, 4 runs (36 to 44 atoms): 782 to 2,028 s each on 16 vCPUs (AMD EPYC, Intel Xeon).", "def2-TZVPD single points in PySCF, in four functionals in SMD water, and in ωB97M-V also in C-PCM and a vacuum, 12 runs (36 to 44 atoms): 696 to 2,611 s each on 16 vCPUs (AMD EPYC, Intel Xeon).", "a search by a learned potential (OrbMol-v2, with a cheap continuum), with single points and forces by B3LYP-D4 in C-PCM water in PySCF, 2 runs (36 to 50 atoms): 1,677 to 2,977 s each on 16 vCPUs (AMD EPYC).", "vibrations by B3LYP-D4 in C-PCM water, in PySCF, 4 runs (36 to 41 atoms): 1,099 to 2,010 s each on 32 vCPUs (AMD EPYC).", "relaxation with outer waters by B3LYP-D4 in C-PCM water, in PySCF, 8 runs (72 to 77 atoms): 1,025 to 2,634 s each on 32 vCPUs (AMD EPYC, Intel Xeon).", "def2-TZVPD single points in PySCF, in three functionals in SMD water, 7 runs (72 to 77 atoms): 1,283 to 2,027 s each on 60 vCPUs (AMD EPYC, Intel Xeon)."]}